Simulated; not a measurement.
{"formula": "Ru2MoGa", "space_group": "Fm-3m", "property": "Bader charges", "method": {"name": "r²SCAN, with Bader's analysis of the density", "program": "our DFT code", "known_error": "In our tests on over 100 crystals, our DFT code's and VASP's mean charges of an element differed by 0.01 e in the median, and by about 0.3 e at most, in perchlorates, where our DFT code's match a calculation with all the electrons."}, "notes": ["A Bader charge is not an oxidation state: in a salt it's usually smaller, and in an alloy it also counts how the atoms share the space.", "Our own script averages the atoms' charges, and gives any maximum of the density on a bond between two like atoms of a non-metal or metalloid to those atoms.", "Electrons between the atoms, as in an electride, count as an atom's unless the density has a maximum there.", "The remaining notes are on the crystal's structure and ground state.", "r²SCAN can give a metal moments that are too large, or that the real one lacks, and can choose the wrong order."], "values": {"mean_charges_e": {"Ru": -0.61, "Mo": 0.8, "Ga": 0.42}, "mean_basin_volumes_Å3": {"Ru": 16.1, "Mo": 13.2, "Ga": 11.3}}, "structure": {"cell": {"a": 6.095}, "sites": [["Ru", "8c", 0.25, 0.25, 0.25], ["Mo", "4a", 0, 0, 0], ["Ga", "4b", 0.5, 0.5, 0.5]], "relaxed_in": "r²SCAN", "starting_structure": "a calculated one from the Alexandria database"}, "ground_state": {"method": "r²SCAN", "program": "our DFT code", "energy_above_hull_meV_per_atom": 63, "magnetic_order": "antiferromagnetic"}, "run_times": {"this_property": ["Our DFT code, r²SCAN single point with Bader charges (8 atoms, 2,048 k-points, spin-polarised): 67 s on 16 vCPUs (Intel Xeon)."]}}